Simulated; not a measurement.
{"formula": "VFe4Pt5", "space_group": "P4/mmm", "property": "orbital make-up of the electronic states", "method": {"name": "r²SCAN, with Löwdin's projections of the states", "program": "our DFT code", "known_error": "In our tests on 61 crystals, our DFT code and VASP agreed within 0.05 eV on a centre and 1 point on a share nine times in ten, but another choice of orbitals often changes a share by 10 to 60% of itself, and typically moves a centre by 0.1 eV, or by 0.3 for an early metal's d and 0.7 for a metal's p."}, "notes": ["Our DFT code projects the states on free atoms' orbitals, made orthogonal by Löwdin's method, and our own script averages over energy, so counts and shares are approximate.", "A shell's centre is the mean energy of the middle 80% of its filled states, over all its element's atoms, and its marks are the means around their 10% and 90% points. Its count includes its share of the bonds, so a formally empty shell has one too.", "Energies are from the Fermi level, and states are counted down to −12 eV, or −17 for V 3d. A shell may have gaps between its marks, so its centre is a mean and needn't be a level. Weight in a distant band can pull a mark far out, and the centre too.", "Densities of states are of both spins, and are converged to about 5%, except beside narrow peaks and in dips. Those at the Fermi level are averaged over about 0.1 eV, so beside a steep edge they take in its tail.", "The rest of the states lies in shells that aren't named, such as most elements' outer s, or in no orbital, as between the atoms. Most metals' empty p shells aren't projected on, so their neighbours' counts and shares take in part of that weight.", "These states are calculated without spin–orbit coupling, which would split Pt 5d.", "The remaining notes are on the crystal's structure and ground state.", "r²SCAN puts the magnetic metals Cr, Fe and Co too low in energy beside many of their compounds, so one that has been made can seem unstable, most of all where that element is among its competing phases.", "r²SCAN can give a metal moments that are too large, or that the real one lacks, and can choose the wrong order."], "structure": {"cell": {"a": 2.722, "c": 18.79}, "sites": [["V", "1a", 0, 0, 0], ["Fe", "2g", 0, 0, 0.2017], ["Fe", "2g", 0, 0, 0.4005], ["Pt", "1d", 0.5, 0.5, 0.5], ["Pt", "2h", 0.5, 0.5, 0.0992], ["Pt", "2h", 0.5, 0.5, 0.3009]], "relaxed_in": "r²SCAN", "starting_structure": "a calculated one from the Alexandria database"}, "values": {"filled_shells": {"V 3d": {"electrons_per_atom": 3.9, "centre_eV": -2.02, "lower_mark_eV": -5.4, "upper_mark_eV": -0.3}, "Fe 3d": {"electrons_per_atom": 6.5, "centre_eV": -3.27, "lower_mark_eV": -5.6, "upper_mark_eV": -0.7}, "Pt 5d": {"electrons_per_atom": 9.0, "centre_eV": -3.96, "lower_mark_eV": -6.2, "upper_mark_eV": -1.5}}, "states_at_the_fermi_level_per_eV_per_atom": 0.62, "mean_states_per_eV_per_atom_in_ranges_from_the_fermi_level": {"−1.5 to 0 eV": 0.89, "−0.3 to 0 eV": 0.7, "0 to 0.3 eV": 0.56, "0 to 1.5 eV": 0.88}, "shares_at_the_fermi_level_percent": {"Fe 3d": 48, "V 3d": 19, "Pt 5d": 19, "the rest": 14}, "states_at_the_fermi_level_per_eV_per_atom_of_its_element": {"V 3d": 1.21, "Fe 3d": 0.74, "Pt 5d": 0.24}}, "ground_state": {"method": "r²SCAN", "program": "our DFT code", "energy_above_hull_meV_per_atom": 33, "magnetic_order": "antiferromagnetic"}, "notes_on_the_results": {"notes": ["Within 1.5 eV of the Fermi level the density of states, per eV and atom and averaged over about 0.1 eV, is highest (1.35) at +1.35 eV. Within 1.5 eV of the Fermi level it is lowest (0.51) at +0.45 eV."]}, "run_times": {"this_property": ["Our DFT code, r²SCAN single point with density of states (20 atoms, 507 k-points, 1,728-point k-mesh for the density of states, spin-polarised): 93 s on 16 vCPUs (AMD EPYC)."]}}